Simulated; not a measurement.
{"formula": "C13H12N4O2", "space_group": "P-1", "property": "Bader charges", "method": {"name": "r²SCAN+rVV10, with Bader's analysis of the density", "program": "our DFT code", "known_error": "In our tests on over 100 crystals, our DFT code's and VASP's mean charges of an element differed by 0.01 e in the median, and by about 0.3 e at most, in perchlorates, where our DFT code's match a calculation with all the electrons."}, "notes": ["Sites are numbered by element in the order of the structure's list, and are given only where an element's atoms differ by 0.05 e or more.", "A Bader charge is not an oxidation state: in a salt it's usually smaller, and in an alloy it also counts how the atoms share the space.", "Our own script averages the atoms' charges, and gives any maximum of the density on a bond between two like atoms of a non-metal or metalloid to those atoms.", "The remaining notes are on the crystal's structure and ground state.", "In a crystal of molecules, the gap in r²SCAN+rVV10 was typically 35 to 45% narrower than by G₀W₀ in our tests."], "structure": {"cell": {"a": 6.539, "b": 9.22, "c": 10.424, "alpha": 108.75, "beta": 103.2, "gamma": 95.96}, "sites": [["C", "2i", 0.0103, 0.0858, 0.4112], ["C", "2i", 0.0178, 0.5742, 0.1422], ["C", "2i", 0.1032, 0.0679, 0.6434], ["C", "2i", 0.1134, 0.1528, 0.5555], ["C", "2i", 0.1796, 0.4602, 0.9573], ["C", "2i", 0.1993, 0.5353, 0.1003], ["C", "2i", 0.2023, 0.8584, 0.0196], ["C", "2i", 0.2581, 0.5489, 0.4857], ["C", "2i", 0.3074, 0.0941, 0.0361], ["C", "2i", 0.3171, 0.9358, 0.1568], ["C", "2i", 0.3683, 0.662, 0.7237], ["C", "2i", 0.482, 0.7862, 0.5781], ["C", "2i", 0.4895, 0.7888, 0.713], ["H", "2i", 0.0308, 0.6334, 0.2528], ["H", "2i", 0.057, 0.8876, 0.7708], ["H", "2i", 0.1209, 0.7382, 0.9702], ["H", "2i", 0.1821, 0.1222, 0.7555], ["H", "2i", 0.1978, 0.2732, 0.5979], ["H", "2i", 0.1665, 0.4498, 0.3933], ["H", "2i", 0.32, 0.4314, 0.9231], ["H", "2i", 0.3307, 0.2008, 0.0149], ["H", "2i", 0.3593, 0.8976, 0.245], ["H", "2i", 0.3631, 0.6566, 0.8253], ["H", "2i", 0.386, 0.6156, 0.2916], ["H", "2i", 0.4264, 0.1206, 0.4395], ["O", "2i", 0.0273, 0.1724, 0.3294], ["O", "2i", 0.3965, 0.571, 0.1932], ["N", "2i", 0.1981, 0.9579, 0.9455], ["N", "2i", 0.254, 0.5421, 0.6103], ["N", "2i", 0.3666, 0.666, 0.4646], ["N", "2i", 0.3847, 0.0872, 0.1667]], "relaxed_in": "r²SCAN+rVV10", "starting_structure": "a measured one from the Crystallography Open Database"}, "values": {"mean_charges_e": {"C": 0.42, "H": 0.18, "O": -1.23, "N": -1.31}, "charges_of_unlike_sites_e": {"C1": 0.53, "C2": -0.05, "C3": -0.05, "C4": -0.05, "C5": -0.06, "C6": 0.52, "C7": 0.45, "C8": 1.16, "C9": 1.07, "C10": 0.34, "C11": 0.64, "C12": 0.62, "C13": 0.4, "H1": 0.07, "H2": 0.63, "H3": 0.11, "H4": 0.04, "H5": 0.09, "H6": 0.12, "H7": 0.08, "H8": 0.12, "H9": 0.12, "H10": 0.1, "H11": 0.62, "H12": 0.1, "N1": -1.29, "N2": -1.28, "N3": -1.32, "N4": -1.37}, "mean_basin_volumes_Å3": {"C": 9.8, "H": 5.4, "O": 16.6, "N": 13.8}}, "ground_state": {"method": "r²SCAN+rVV10", "program": "our DFT code", "energy_above_hull_meV_per_atom": 241, "magnetic_order": "none"}, "notes_on_the_results": {"notes": ["The remaining notes are on the crystal's structure and ground state.", "Its volume ends 7% smaller than in the measured structure from which it began. The calculation leaves out thermal and zero-point expansion."]}, "run_times": {"this_property": ["Our DFT code, r²SCAN+rVV10 single point with Bader charges (62 atoms, 84 k-points): 84 s on 16 vCPUs (Intel Xeon)."]}}